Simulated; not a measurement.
{"formula": "Li3NbO4", "space_group": "P2/c", "property": "lattice thermal conductivity", "of": {"temperature_K": 600}, "method": {"name": "the phonons' Boltzmann equation with three-phonon, four-phonon and isotope scattering, and wave-like tunnelling between branches, on forces from r²SCAN", "program": "The DFT code, phono3py 4.13 and FourPhonon 1.3, with our own scripts for the force constants", "known_error": "In our tests near 300 K, some in PBEsol, crystals that were too anharmonic for this method or had imaginary modes came out at 0.3 to 4 times the measured value."}, "notes": ["The crystal is taken as perfectly ordered, and any mixing of its elements on one kind of site, as in a solid solution, would usually lower the conductivity, and greatly if their masses differ widely.", "An element's sites are numbered in the order in which the structure lists them.", "Wavevectors q are in the reciprocal axes of the conventional cell.", "The remaining notes are on the crystal's structure and ground state.", "In a wide-gap oxide of Ti, V, Nb, Ta, Mo or W, the gap in r²SCAN is typically 0 to 15% below the measured edge of absorption, by our tests."], "caution": "Some of these results are doubtful; see the notes after them.", "values": {"conductivity_W_per_m_K": null}, "structure": {"cell": {"a": 5.11, "b": 6.009, "c": 5.109, "beta": 108.78}, "sites": [["Li", "2e", 0, 0.0884, 0.25], ["Li", "2e", 0, 0.6283, 0.25], ["Li", "2f", 0.5, 0.8713, 0.25], ["Nb", "2f", 0.5, 0.3416, 0.25], ["O", "4g", 0.257, 0.136, 0.0172], ["O", "4g", 0.2749, 0.3901, 0.4976]], "relaxed_in": "r²SCAN", "starting_structure": "a calculated one from the Open Quantum Materials Database"}, "ground_state": {"method": "r²SCAN", "program": "dft", "energy_above_hull_meV_per_atom": 6, "magnetic_order": "none"}, "notes_on_the_results": {"notes": ["The conductivity isn't settled, since at 600 K the calculated widths of its phonons are on average 14.8% of their frequencies, and we trust this perturbation theory only up to 8%. Without four-phonon scattering, whose calculated rates are unsure once they are so high, the mean width would be 7.4%. The fitted force constants give no imaginary phonon.", "The solution itself came to 2.16 W/(m K), as a mean over directions. That and the figures below may be far off, and count as no values. In our tests, crystals that were too anharmonic mostly came out at 0.4 to 0.9 times their measured conductivities, but CuI at 4 times. The force constants were fitted to the forces in 86 randomly displaced supercells, with Born charges found by perturbation theory with r²SCAN.", "By direction, the solution came to 2.09 W/(m K) along a, 1.98 along b and 2.42 along c.", "The heat capacity is 4.12 MJ/(m³ K). In displacements as large as classical thermal motion's, the cubic forces are 22% of the harmonic ones. The strongest bonds set that figure, which says little of a loosely held atom. Over all the modes, most of which carry little heat, the phonons' widths are on average 14.8% of their frequencies, and would be 7.4% without four-phonon scattering. Four-phonon collisions make 20% of the scattering of those that carry the heat.", "Half of the heat is carried by phonons below 75 cm⁻¹, and nine tenths below 538, in a spectrum that reaches 830. Half is carried by free paths of over 7.4 nm, in modes that hold 0.39% of the heat capacity. Half is carried by phonons that are faster than 4.2 km/s, and half by those that live longer than 1.5 ps. These medians follow whichever modes still carry the heat, so more scattering can raise them.", "By frequency, in steps of 100 cm⁻¹ from zero, the shares of the heat are 67, 13, 4, 3, 3, 3 and 4%, with 4% above 700. By branch, counted from the lowest at each wavevector, the first 6 carry 17, 37, 21, 4, 1 and 0%, and the other 42 together 20%.", "These are the 8 modes with the largest shares of the heat on this mesh of 567 wavevectors, each with its number of equivalent wavevectors, its frequency, speed and lifetime, and their joint share: branch 2 at q = (0, 1/7, 0), ×2, 38 cm⁻¹, 4.6 km/s, 17 ps, 5.6%; branch 3 at q = (0, 0, 1/9), ×2, 63 cm⁻¹, 8.0 km/s, 4.3 ps, 3.8%; branch 3 at q = (1/9, 0, 0), ×2, 54 cm⁻¹, 6.8 km/s, 4.9 ps, 3.1%; branch 2 at q = (1/9, 0, −1/9), ×2, 41 cm⁻¹, 4.5 km/s, 11 ps, 3.0%; branch 2 at q = (1/9, 1/7, 0), ×4, 50 cm⁻¹, 4.6 km/s, 5.1 ps, 2.7%; branch 2 at q = (0, 1/7, 1/9), ×4, 52 cm⁻¹, 4.5 km/s, 5.2 ps, 2.6%; branch 3 at q = (0, 1/7, 0), ×2, 54 cm⁻¹, 6.6 km/s, 3.4 ps, 2.3%; branch 3 at q = (0, 1/7, 1/9), ×4, 75 cm⁻¹, 6.8 km/s, 1.6 ps, 1.8%. The modes nearest Γ also stand for the longer waves that the mesh misses, so their shares, and those of the lowest frequencies, depend on the mesh. The four-phonon rates are sampled at random, so the lifetime and share of a mode that is scattered mostly that way can be far off.", "It would be 18% higher without four-phonon scattering, the same with one isotope of each element, and the same by relaxation times, which treat every collision as resisting the flow. Tunnelling between modes gives 42% of it, or 0.92 W/(m K), which is left out of the shares of the heat above. Our own correction for the longest sound waves, which phono3py's mesh samples poorly, gives 10% of the conductivity. In grains of 100 nm, whose walls scatter every phonon, it is 1.99 W/(m K), or 92% as much. Of the heat in those grains, tunnelling aside, half is carried below 82 cm⁻¹ and nine tenths below 576, and the lowest three branches carry 71%. With the bulk crystal's tunnelling, the conductivity within such a grain is 1.93 W/(m K) along a, 1.79 along b and 2.25 along c. Tunnelling isn't calculated again for the mean values without four-phonon scattering, with one isotope of each element and in grains, but is held at 0.92 W/(m K).", "By the fitted force constants, the lowest optical mode at Γ is 110 cm⁻¹, with 82% of its kinetic energy on Nb; and the lowest mode of the waves that double the cell, at q = (0, 1/2, 0), is 63 cm⁻¹, with 67% of its kinetic energy on Nb, 17% on O (15% on O1) and 16% on Li (11% on Li1).", "At 600 K its phonons are strongly damped. Heat then also shifts their frequencies, which is left out, and can change the value by a third or more.", "A separate calculation of its harmonic spectrum, by frozen waves, found no imaginary mode at its own wavevectors.", "The remaining notes are on the crystal's structure and ground state.", "The crystal lies 6 meV per atom above another structure of this formula, a measured one (COD 2009724) in space group I-43m."]}, "run_times": {"this_property": ["Drawing of randomly displaced supercells: 3 s on 4 vCPUs (AMD EPYC).", "r²SCAN single point, 48 runs: from 7 s (48 atoms, 4 k-points) to 23 s (80 atoms, 4 k-points) on 4 vCPUs (AMD EPYC), summing to 13 min.", "r²SCAN single point, 42 runs: from 7 s (64 atoms, 2×2×2 k-mesh) to 19 s (80 atoms, 12 k-points) on 16 vCPUs (AMD EPYC), summing to 6.9 min.", "r²SCAN DFPT permittivity and Born charges with their ground state (16 atoms, 60 k-points, further k-points of its own for the field's response): 8 s on 16 vCPUs (AMD EPYC).", "phono3py and FourPhonon, phonon Boltzmann transport with three-phonon scattering and randomly sampled four-phonon processes, after a fit of force constants to given forces (16 atoms, 567 three-phonon q-points): 6.6 min on 16 vCPUs (AMD EPYC).", "Together these used 4.5 vCPU-hours."]}}